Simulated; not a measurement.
{"formula": "Y10IrAl3", "space_group": "P6_3/mmc", "property": "relaxed structure and formation energy", "method": {"name": "r²SCAN", "program": "dft", "known_error": "On alloys and other crystals with few anions or none in our tests, it missed measured formation enthalpies by 0.05 eV per atom and volumes by 1.5% on average. Its competing phases and elements may have used one too. Put on one zero, their energies agreed within 0.13 meV per atom in nine of ten, but about one magnetic run in fifty ended in another state."}, "notes": ["A learned potential took the relaxation's first steps, and DFT finished it. No distortion of lower symmetry was looked for, except any that an order of spins or orbitals brings, so the crystal may be unstable against one.", "The values with spin–orbit coupling rest on a further run, with no atom moved. All the others leave it out.", "The hull is built from a list of measured and predicted phases of these elements, in the same method. Most of those were relaxed by a learned potential and then loosely by DFT, which in a few left the potential's cell as it was.", "In our tests the cohesive energies of 22 transition metals missed by 0.4 eV per atom on average, and a compound carries its elements' errors in proportion.", "The states at the Fermi level are averaged over about 0.1 eV.", "A label such as Y1 counts that element's sites, in the structure's order.", "The formation energy is relative to hcp Y (ferromagnetic in r²SCAN, unlike the real metal; the moments lower it by about 40 meV per atom), fcc Ir and fcc Al.", "Our list of phases has no other structure of this formula, so none was compared."], "structure": {"cell": {"a": 9.643, "c": 9.621}, "sites": [["Y", "2a", 0, 0, 0], ["Y", "6h", 0.541, 0.082, 0.25], ["Y", "12k", 0.2074, 0.4148, 0.0597], ["Ir", "2c", "1/3", "2/3", 0.25], ["Al", "6h", 0.8871, 0.7742, 0.25]], "relaxed_in": "r²SCAN", "before_relaxation": {"source": "a calculated one from the Materials Cloud three-dimensional crystals database, as copied in the data set Massive Atomic Diversity", "space_group": "P6_3/mmc", "cell": {"a": 9.452, "c": 9.543}, "sites": [["Y", "2a", 0, 0, 0], ["Y", "6h", 0.5408, 0.0816, 0.25], ["Y", "12k", 0.2068, 0.4136, 0.0584], ["Ir", "2c", "1/3", "2/3", 0.25], ["Al", "6h", 0.8885, 0.777, 0.25]]}}, "values": {"formation_energy_eV_per_atom": -0.396, "energy_above_hull_meV_per_atom": 8, "cohesive_energy_eV_per_atom": 4.62, "band_gap_eV": 0.0, "states_at_fermi_level_per_eV_per_atom": 0.9, "unenhanced_sommerfeld_coefficient_mJ_per_K2_per_mol_of_atoms": 2.12, "density_g_per_cm3": 4.98, "volume_Å3_per_atom": 27.67, "magnetic_order": "none", "formation_energy_with_spin_orbit_eV_per_atom": -0.395, "band_gap_with_spin_orbit_eV": 0.0, "states_at_fermi_level_with_spin_orbit_per_eV_per_atom": 0.91, "dimensions_of_bonding": 3, "is_polar": false, "nearest_neighbours_Å": {"Y–Ir": 2.79, "Y–Al": 3.06}, "neighbours": {"Y1": "6 Al at 3.06 Å and 6 Y at 3.51 Å [icosahedron]", "Y2": "2 Al at 3.20 Å, 1 Ir at 3.47 Å and 10 Y (4 at 3.54, 2 at 3.63 and 4 at 3.65 Å)", "Y3": "1 Ir at 2.79 Å, 3 Al (1 at 3.37 and 2 at 3.52 Å) and 10 Y at 3.51 to 3.66 Å", "Ir": "9 Y (6 at 2.79 and 3 at 3.47 Å)", "Al": "10 Y at 3.06 to 3.52 Å and 2 Al at 3.27 Å [icosahedron]"}, "lowest_mixture_of_other_formulas": [{"formula": "Y8IrAl3", "space_group": "P6_3mc", "share_of_atoms": 0.857, "formation_energy_eV_per_atom": -0.471, "structure_is_from": "our own calculations"}, {"formula": "Y", "share_of_atoms": 0.143}], "energy_above_that_mixture_meV_per_atom": 8}, "notes_on_the_results": {"notes": ["The relaxed crystal is itself among the listed phases, one from OQMD.", "No lower state came from starting with parallel or opposed spins."]}, "run_times": {"relaxation_and_ground_state": ["The learned potential PET-MAD, first guess at the structure, which DFT may not use (28 atoms): 11 s on 4 vCPUs (Intel Xeon).", "r²SCAN single point, 2 runs (28 atoms): 25 s (4×4×4 k-mesh, light settings) and 53 s (3×3×3 k-mesh, spin-polarised) on 4 vCPUs (AMD EPYC).", "r²SCAN single point, 22 runs: from 12 s (28 atoms, 5×5×5 k-mesh) to 2.5 min (28 atoms, 4×4×4 k-mesh, spin-polarised, light settings) on 16 vCPUs, summing to 16 min.", "r²SCAN relaxation (28 atoms, 4×4×4 k-mesh, 5 steps): 14 s on 16 vCPUs (AMD EPYC).", "r²SCAN single point with band energies (28 atoms, 4×4×4 k-mesh, bands at 56 k-points): 27 s on 16 vCPUs (AMD EPYC).", "r²SCAN single point with density of states (28 atoms, 3×3×3 k-mesh, 6×6×6 k-mesh for the density of states): 15 s on 16 vCPUs (AMD EPYC).", "r²SCAN+SOC single point with density of states (28 atoms, 3×3×3 k-mesh, 6×6×6 k-mesh for the density of states): 48 s on 16 vCPUs (AMD EPYC).", "Together these used 4.7 vCPU-hours."]}}